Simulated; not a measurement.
{"formula": "CsIn2CrCl6", "space_group": "Pmn2_1", "property": "relaxed structure and formation energy", "method": {"name": "r²SCAN+U+rVV10 (U = 1 eV on Cr)", "program": "dft", "known_error": "On oxides and halides with a U in our tests, it missed measured formation enthalpies by 0.03 eV per atom and volumes by 2% on average. Its competing phases and elements may have used any of our builds. Put on one zero, their energies agreed within 0.13 meV per atom in nine of ten, but about one magnetic run in fifty ended in another state."}, "notes": ["A learned potential took the relaxation's first steps, and DFT finished it. No distortion of lower symmetry was looked for, except any that an order of spins or orbitals brings, so the crystal may be unstable against one.", "The hull is built from a list of measured and predicted phases of these elements, in the same method. Most of those were relaxed by a learned potential and then loosely by DFT, which in a few left the potential's cell as it was.", "The energies of the metals with a U, and of O₂, F₂ and Cl₂, each have a shift that is fitted to measured formation enthalpies.", "A label such as Cl1 counts that element's sites, in the structure's order.", "The formation energy is relative to bcc Cs, fcc In, Cr's fitted energy and Cl₂'s fitted energy.", "Our list of phases has no other structure of this formula, so none was compared.", "Its gap is called direct or indirect in the zone of the magnetic cell, which is twice as large as the crystal's primitive cell and folds its bands.", "In our tests on five chlorides and bromides, the gap in r²SCAN with a U was up to 1.5 eV too narrow.", "r²SCAN+U+rVV10 can choose the wrong magnetic order, or give one to a crystal that really has none."], "values": {"formation_energy_eV_per_atom": -1.416, "energy_above_hull_meV_per_atom": 54, "band_gap_eV": 1.26, "gap_is_direct": false, "least_direct_gap_eV": 1.29, "density_g_per_cm3": 3.65, "volume_Å3_per_atom": 28.5, "magnetic_order": "antiferromagnetic", "kind_of_order_is_decided_in_this_method": true, "net_moment_μB_per_formula_unit": 0.0, "dimensions_of_bonding": 3, "is_polar": true, "nearest_neighbours_Å": {"Cr–Cl": 2.35, "In–Cl": 2.93, "Cs–Cl": 3.5}, "neighbours": {"Cs": "8 Cl at 3.50 to 3.83 Å", "In": "6 Cl at 2.93 to 3.25 Å", "Cr": "6 Cl at 2.35 to 2.39 Å [CrCl₆ octahedron]", "Cl1, Cl2 and Cl3": "1 Cr at 2.36 to 2.39 Å, 2 In at 2.93 to 3.21 Å and 1 Cs at 3.50 to 3.58 Å", "Cl4": "1 Cr at 2.35 Å, 2 In at 3.04 and 3.25 Å and 2 Cs at 3.58 and 3.83 Å"}, "shortest_distances_of_other_pairs_Å": {"Cs–In": 3.98}, "lowest_mixture_of_other_formulas": [{"formula": "In7Cl9", "space_group": "Pa-3", "share_of_atoms": 0.4, "formation_energy_eV_per_atom": -1.074, "structure_is_from": "the Materials Project"}, {"formula": "CsCrCl3", "space_group": "C2/c", "share_of_atoms": 0.312, "formation_energy_eV_per_atom": -1.8, "structure_is_from": "the Materials Project"}, {"formula": "Cs3In2Cl9", "space_group": "R-3c", "share_of_atoms": 0.175, "formation_energy_eV_per_atom": -1.87, "structure_is_from": "the Materials Project"}, {"formula": "CrCl2", "space_group": "Pnnm", "share_of_atoms": 0.113, "formation_energy_eV_per_atom": -1.346, "structure_is_from": "the Materials Project"}], "energy_above_that_mixture_meV_per_atom": 54}, "structure": {"cell": {"a": 9.502, "b": 6.722, "c": 8.924}, "sites": [["Cs", "2a", 0, 0.2011, 0], ["In", "4b", 0.2476, 0.7242, 0.0181], ["Cr", "2a", 0, 0.7721, 0.5262], ["Cl", "2a", 0, 0.0778, 0.3903], ["Cl", "2a", 0, 0.4662, 0.6615], ["Cl", "4b", 0.1726, 0.6437, 0.3633], ["Cl", "4b", 0.1743, 0.8986, 0.687]], "relaxed_in": "r²SCAN+U+rVV10 (U = 1 eV on Cr)", "before_relaxation": {"source": "a calculated one from the Alexandria database", "space_group": "P2_1/c", "cell": {"a": 7.068, "b": 8.924, "c": 12.136, "beta": 124.99}, "sites": [["Cs", "2a", 0, 0, 0], ["In", "4e", 0.2327, 0.0059, 0.7357], ["Cr", "2d", 0.5, 0, 0.5], ["Cl", "4e", 0.2081, 0.1378, 0.498], ["Cl", "4e", 0.2123, 0.6652, 0.837], ["Cl", "4e", 0.4535, 0.1545, 0.3275]]}}, "notes_on_the_results": {"notes": ["The crystal's relaxation began in space group P2_1/c with 20 atoms in the primitive cell, and didn't keep that symmetry.", "Through its 6 Cl, In shares edges with 1 In and 2 Cr, and corners with 4 In (In–Cl–In 122 to 134°) and 2 Cr. Through its 6 Cl, Cr shares edges with 4 In, and corners with 4 In. That count leaves out Cs.", "Occupations of the d shells' natural orbitals, out of 1 for each spin, with U = 1 eV on Cr: Cr, majority 0.99 × 2, 0.98, 0.39, 0.36 and minority 0.26, 0.24, 0.08 × 3."]}, "run_times": {"relaxation_and_ground_state": ["The learned potential PET-OMat, first guess at the structure, which DFT may not use (20 atoms): 11 s on 4 vCPUs (AMD EPYC).", "r²SCAN+U+rVV10 single point, 7 runs (spin-polarised): from 8 s (40 atoms, 9 k-points, light settings) to 25 s (40 atoms, 48 k-points) on 16 vCPUs, summing to 1.7 min.", "r²SCAN+U+rVV10 single point, 2 runs (20 atoms, 12 k-points, light settings): 26 s and 31 s (spin-polarised) on 4 vCPUs (Intel Xeon).", "r²SCAN+U+rVV10 relaxation, 6 runs (spin-polarised): from 38 s (20 atoms, 16 k-points, 8 steps) to 87 s (40 atoms, 48 k-points, 2 steps) on 16 vCPUs (Intel Xeon), summing to 6.3 min.", "r²SCAN+U+rVV10 single point with band energies, 2 runs (40 atoms, 48 k-points, spin-polarised): 2.5 min (bands at 26 k-points) and 5.1 min (bands at 74 k-points) on 16 vCPUs (Intel Xeon).", "Together these used 4.2 vCPU-hours."]}}